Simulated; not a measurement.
{"material": "amorphous SiO₂/largely crystalline HfO₂ with an oxide layer of 75% Li and 25% Ga", "family": "dipole layers between amorphous silica and largely crystalline hafnia", "design": {"dopant": "Li", "codopant": "Ga", "share": 25}, "added_cations_1e14_per_cm2": {"Ga": 1.81, "Li": 5.44}, "method": "Learned potentials made this structure. NEP89 quenched the two films, and PET-MAD relaxed them, and then, with every mass set to 25 u, melted the middle of the stack at 5000 K, held it at 3200 K for 4.5 ps, cooled it to 1400 K in 9 ps and then to 100 K, and relaxed it. r²SCAN at 500 eV (PAW, Γ point, dipole correction) then relaxed it for up to 12 steps, towards 0.12 eV/Å. Atoms tagged 0 stayed where the potentials put them, and those tagged 2 moved as one body. The undoped stacks' and crystalline oxides' values were calculated beforehand in the DFT code, with the same PAW files. A threshold shift is the vacuum step of a blank, which is the same stack with a layer of HfO₂, less this stack's.", "check_against_measurements": "This method missed its check: for six elements, differences between mean shifts were 0.32 V off, where 0.25 was allowed and predicting no change gives 0.44. That supports a large change's direction, and not its size. The other quantities are unchecked. No measured shift was compared for Ga. No measured shift was compared for Li.", "limits": "There is no silicon channel, gate metal or fixed charge, and the layer was put at the interface by hand. The potentials have no explicit long-range electrostatics. PET-MAD's energies favour large dipoles more than r²SCAN's do, so it probably exaggerates differences between layers. The slab's free faces can set its gap. The melt's height is fixed by an assumed volume for each oxide, which the added thickness mostly repeats.", "note": "This is one small glass. Its step scatters from glass to glass by 0.6 to 1.2 V, depending on the layer, so only the mean of many is a prediction. A state's shares are as the DFT code divides it among the atoms, and another division would give other shares.", "zero_of_the_shifts": "The blank only adds HfO₂ to HfO₂, which should shift nothing, yet its vacuum step lies 0.26 ± 0.05 V from that of the stack with no layer, for an unknown cause. So the zero of these shifts is unsure by about that much, and those from the blank were mostly more negative than the measured ones.", "threshold_shift_of_all_cells_V": {"mean": -0.715, "standard_error": 0.075, "cells": 126, "mean_from_the_stack_with_no_layer": -0.449}, "r2SCAN": {"vacuum_step_hafnia_less_silica_eV": -0.875, "slab_gap_eV": 4.544, "highest_filled_state_shares": {"O": 0.95, "Si": 0.0, "Hf": 0.05, "Ga": 0.0, "Li": 0.0}, "lowest_empty_state_shares": {"O": 0.47, "Si": 0.02, "Hf": 0.45, "Ga": 0.04, "Li": 0.02}, "threshold_shift_V": -0.954, "largest_force_left_eV_per_angstrom": 0.065, "dopants": {"Ga": {"effective_coordination_number": 4.28, "oxygen_bond_angstrom": 1.881, "share_of_its_oxygens_on_Si": 0.56, "share_of_its_oxygens_on_Hf": 0.67}, "Li": {"effective_coordination_number": 2.94, "oxygen_bond_angstrom": 1.932, "share_of_its_oxygens_on_Si": 0.53, "share_of_its_oxygens_on_Hf": 0.65}}, "Si_O_Si_bridges": 41, "oxygens_on_one_Si": 14, "O_O_bonds": 0}, "structure_from_the_learned_potentials": {"cell_angstrom": [10.5, 10.5, 28.0], "elements": "O O Si O O Si O O O O Si Si O Si O O Si Si Si O Si O O O Si Si O O O O Si Si O O O O Si O O O O O Si O Si Si O Si O O O O Si O O O O O O O O Si O Si Si Si O O Si O O O O O Hf O O O O O O Hf Hf Hf Hf O Hf Hf O O O O O O O Hf O Hf O O O O O O Hf O Hf Hf O O Hf O Hf O O O O O Hf Hf Hf O O Hf O O O Hf O O O Hf Hf O O Hf O O O O Hf Hf O O Ga O O O Li Li O Li Li Li Ga O Li O", "tags": "10011100110111100111001010010100011010000001010000110001011001111111010121122121211112211111222221211221122211222122111111112222111221221211222211111111111111", "positions_angstrom": [[10.49, 3.643, 13.793], [4.109, 6.675, 7.561], [1.584, 4.051, 8.085], [3.803, 9.698, 18.852], [9.661, 5.677, 12.388], [0.288, 5.211, 13.439], [2.352, 7.379, 5.808], [8.678, 5.124, 7.702], [2.319, 1.406, 9.9], [8.372, 3.837, 9.691], [1.629, 8.667, 6.529], [8.081, 5.926, 12.695], [4.2, 4.266, 16.941], [1.926, 8.626, 9.798], [6.648, 6.082, 18.757], [1.655, 8.47, 8.155], [7.398, 9.168, 8.618], [4.472, 6.697, 13.707], [8.637, 0.572, 14.019], [1.205, 2.296, 11.935], [3.836, 0.393, 6.386], [2.869, 3.189, 7.617], [6.81, 4.808, 16.641], [0.127, 3.354, 7.92], [4.318, 3.927, 15.324], [7.943, 5.652, 6.338], [7.91, 9.407, 5.518], [2.244, 7.286, 10.745], [6.96, 10.434, 7.697], [3.311, 9.469, 9.905], [5.672, 6.67, 7.981], [6.789, 10.482, 6.077], [5.194, 10.15, 5.836], [0.651, 9.345, 10.399], [2.944, 7.421, 13.623], [5.534, 3.272, 6.743], [2.668, 6.589, 12.141], [0.074, 8.82, 6.041], [6.182, 8.06, 8.677], [6.534, 6.389, 6.65], [7.602, 4.289, 5.465], [2.514, 9.981, 6.134], [3.943, 3.288, 6.387], [4.889, 1.002, 10.406], [9.007, 8.393, 6.243], [5.146, 2.378, 11.235], [3.984, 0.674, 7.992], [2.973, 6.073, 6.555], [8.116, 2.613, 7.368], [3.692, 1.853, 5.632], [0.282, 5.975, 14.86], [1.766, 3.994, 9.756], [9.042, 3.619, 8.216], [3.614, 4.779, 5.733], [7.008, 1.477, 5.432], [3.668, 3.064, 11.474], [8.846, 6.849, 5.691], [3.017, 3.171, 14.854], [7.4, 10.247, 13.331], [8.65, 8.45, 7.842], [5.913, 5.393, 8.949], [3.641, 0.495, 9.54], [9.18, 9.886, 15.018], [0.428, 2.166, 13.367], [2.254, 2.8, 10.762], [6.925, 4.635, 10.049], [1.666, 5.394, 12.582], [5.968, 3.403, 10.353], [7.038, 2.917, 6.202], [7.937, 9.453, 10.071], [1.665, 5.462, 7.306], [6.011, 2.054, 12.513], [0.44, 6.062, 22.561], [8.837, 7.811, 16.528], [2.715, 0.888, 18.384], [8.081, 7.803, 20.553], [5.36, 0.808, 20.748], [9.484, 2.814, 18.938], [8.125, 2.551, 22.507], [0.93, 8.119, 16.773], [0.435, 2.562, 22.567], [5.076, 9.485, 17.18], [10.467, 6.368, 16.788], [10.279, 2.32, 17.269], [7.356, 8.427, 14.869], [0.433, 9.564, 22.568], [6.833, 4.302, 22.134], [7.794, 7.755, 18.419], [9.267, 9.262, 18.791], [5.642, 2.985, 15.134], [9.274, 6.108, 18.618], [6.592, 9.403, 18.642], [8.081, 4.3, 20.549], [8.125, 9.548, 22.513], [5.36, 4.307, 20.744], [1.583, 7.813, 22.139], [0.11, 0.81, 20.751], [5.832, 1.082, 14.202], [2.831, 7.819, 20.552], [4.002, 5.947, 18.883], [8.813, 0.875, 17.162], [8.081, 0.799, 20.555], [5.36, 7.811, 20.746], [6.85, 2.799, 18.706], [5.227, 6.148, 17.247], [0.108, 7.812, 20.752], [4.245, 2.558, 21.034], [6.831, 7.803, 22.137], [3.866, 2.513, 18.951], [6.134, 9.93, 15.448], [1.581, 0.812, 22.142], [8.13, 6.047, 22.508], [9.496, 2.557, 21.036], [9.159, 3.903, 16.546], [5.684, 2.556, 22.561], [2.876, 9.564, 22.512], [5.692, 0.925, 17.465], [7.938, 1.88, 14.728], [7.924, 4.407, 18.359], [10.032, 9.583, 16.967], [2.781, 4.3, 18.473], [1.694, 2.737, 17.684], [4.526, 5.487, 14.838], [7.335, 0.87, 18.53], [2.832, 4.31, 20.548], [2.881, 6.062, 22.503], [2.878, 2.566, 22.51], [9.498, 6.056, 21.035], [3.987, 0.641, 13.859], [1.011, 1.407, 14.688], [5.64, 7.674, 14.064], [9.494, 9.559, 21.039], [6.83, 0.802, 22.139], [6.442, 7.748, 16.731], [5.688, 6.056, 22.558], [4.248, 6.059, 21.03], [0.821, 0.421, 17.728], [0.11, 4.307, 20.75], [3.941, 7.727, 16.845], [1.398, 5.493, 17.768], [1.586, 4.31, 22.137], [4.244, 9.56, 21.037], [5.683, 9.556, 22.565], [2.831, 0.816, 20.555], [2.818, 1.326, 15.031], [7.276, 5.636, 11.285], [8.016, 7.5, 13.144], [3.314, 0.355, 16.53], [5.298, 2.692, 17.71], [0.46, 0.504, 11.064], [4.25, 6.088, 12.185], [2.496, 7.952, 15.621], [9.611, 8.765, 9.69], [2.915, 7.717, 18.581], [7.589, 3.767, 15.251], [9.726, 1.124, 12.928], [7.512, 9.046, 11.798], [7.601, 4.943, 13.876]]}, "structure_after_r2SCAN": {"cell_angstrom": [10.5, 10.5, 28.0], "elements": "O O Si O O Si O O O O Si Si O Si O O Si Si Si O Si O O O Si Si O O O O Si Si O O O O Si O O O O O Si O Si Si O Si O O O O Si O O O O O O O O Si O Si Si Si O O Si O O O O O Hf O O O O O O Hf Hf Hf Hf O Hf Hf O O O O O O O Hf O Hf O O O O O O Hf O Hf Hf O O Hf O Hf O O O O O Hf Hf Hf O O Hf O O O Hf O O O Hf Hf O O Hf O O O O Hf Hf O O Ga O O O Li Li O Li Li Li Ga O Li O", "tags": "10011100110111100111001010010100011010000001010000110001011001111111010121122121211112211111222221211221122211222122111111112222111221221211222211111111111111", "positions_angstrom": [[10.224, 3.753, 13.565], [4.109, 6.675, 7.561], [1.584, 4.051, 8.085], [3.465, 9.874, 18.565], [9.536, 5.872, 12.207], [0.114, 5.305, 13.258], [2.352, 7.379, 5.808], [8.678, 5.124, 7.702], [2.292, 1.439, 9.839], [8.376, 3.834, 9.694], [1.629, 8.667, 6.529], [7.958, 6.102, 12.54], [3.863, 4.411, 16.671], [1.837, 8.68, 9.768], [6.276, 6.249, 18.514], [1.655, 8.47, 8.155], [7.398, 9.168, 8.618], [4.29, 6.809, 13.456], [8.408, 0.731, 13.799], [1.094, 2.354, 11.816], [3.836, 0.393, 6.386], [2.869, 3.189, 7.617], [6.489, 4.969, 16.406], [0.127, 3.354, 7.92], [4.053, 4.088, 15.066], [7.943, 5.652, 6.338], [7.91, 9.407, 5.518], [2.047, 7.261, 10.583], [6.96, 10.434, 7.697], [3.24, 9.484, 9.933], [5.672, 6.67, 7.981], [6.789, 10.482, 6.077], [5.194, 10.15, 5.836], [0.57, 9.416, 10.357], [2.752, 7.496, 13.366], [5.534, 3.272, 6.743], [2.488, 6.575, 11.957], [0.074, 8.82, 6.041], [6.182, 8.06, 8.677], [6.534, 6.389, 6.65], [7.602, 4.289, 5.465], [2.514, 9.981, 6.134], [3.943, 3.288, 6.387], [4.838, 0.971, 10.432], [9.007, 8.393, 6.243], [5.106, 2.395, 11.166], [3.984, 0.674, 7.992], [2.973, 6.073, 6.555], [8.116, 2.613, 7.368], [3.692, 1.853, 5.632], [0.13, 6.093, 14.66], [1.75, 4.043, 9.736], [9.042, 3.619, 8.216], [3.614, 4.779, 5.733], [7.008, 1.477, 5.432], [3.635, 3.095, 11.4], [8.846, 6.849, 5.691], [2.764, 3.339, 14.554], [7.162, 10.396, 13.163], [8.65, 8.45, 7.842], [5.913, 5.393, 8.949], [3.6, 0.496, 9.535], [8.978, 10.049, 14.787], [0.2, 2.281, 13.171], [2.217, 2.821, 10.711], [6.894, 4.588, 10.0], [1.514, 5.379, 12.429], [5.948, 3.322, 10.19], [7.038, 2.917, 6.202], [7.921, 9.48, 10.065], [1.665, 5.462, 7.306], [5.971, 2.196, 12.462], [0.031, 6.238, 22.272], [8.516, 7.957, 16.262], [2.358, 1.051, 18.11], [7.672, 7.979, 20.263], [4.951, 0.984, 20.458], [9.13, 2.991, 18.656], [7.716, 2.728, 22.218], [0.607, 8.223, 16.605], [0.026, 2.738, 22.277], [4.715, 9.628, 16.88], [10.108, 6.483, 16.554], [9.938, 2.487, 17.003], [7.124, 8.546, 14.631], [0.024, 9.741, 22.279], [6.424, 4.479, 21.845], [7.419, 7.917, 18.15], [8.882, 9.431, 18.524], [5.398, 3.18, 14.908], [8.895, 6.282, 18.371], [6.208, 9.587, 18.337], [7.672, 4.477, 20.26], [7.716, 9.724, 22.224], [4.951, 4.484, 20.455], [1.174, 7.989, 21.85], [-0.299, 0.986, 20.461], [5.61, 1.226, 14.136], [2.421, 7.995, 20.263], [3.609, 6.121, 18.584], [8.501, 1.024, 16.912], [7.671, 0.976, 20.265], [4.951, 7.987, 20.457], [6.492, 2.942, 18.418], [4.885, 6.295, 16.983], [-0.301, 7.989, 20.463], [3.836, 2.734, 20.744], [6.422, 7.979, 21.848], [3.528, 2.666, 18.659], [5.833, 9.964, 15.169], [1.172, 0.989, 21.853], [7.721, 6.223, 22.218], [9.087, 2.733, 20.747], [8.866, 4.118, 16.307], [5.275, 2.732, 22.272], [2.467, 9.74, 22.223], [5.44, 1.111, 16.966], [7.76, 2.048, 14.543], [7.565, 4.567, 18.111], [9.736, 9.72, 16.737], [2.436, 4.449, 18.192], [1.36, 2.881, 17.383], [4.314, 5.652, 14.63], [6.983, 1.026, 18.202], [2.422, 4.487, 20.259], [2.472, 6.239, 22.213], [2.469, 2.742, 22.221], [9.089, 6.233, 20.746], [3.794, 0.846, 13.629], [0.755, 1.538, 14.5], [5.47, 7.786, 13.721], [9.085, 9.736, 20.75], [6.42, 0.979, 21.85], [6.111, 7.867, 16.462], [5.278, 6.232, 22.269], [3.839, 6.236, 20.741], [0.48, 0.578, 17.495], [-0.299, 4.484, 20.461], [3.601, 7.88, 16.53], [0.99, 5.581, 17.543], [1.176, 4.486, 21.848], [3.834, 9.736, 20.748], [5.274, 9.732, 22.276], [2.422, 0.993, 20.266], [2.571, 1.49, 14.772], [7.15, 5.64, 11.202], [7.864, 7.689, 12.894], [2.996, 0.492, 16.268], [4.961, 2.839, 17.414], [0.238, 0.565, 10.96], [4.068, 6.098, 11.984], [2.124, 7.966, 15.332], [9.531, 8.635, 9.853], [2.498, 7.909, 18.263], [7.324, 3.934, 15.04], [9.496, 1.264, 12.691], [7.208, 9.166, 11.686], [7.492, 5.223, 13.796]]}, "run_times": ["melt and quench of 2 cells with the learned potential PET-MAD, 64 runs (158 atoms): 2,067 to 6,569 s each on 4 vCPUs (AMD EPYC, Intel Xeon).", "r²SCAN relaxation, 126 runs (158 atoms): 96 to 869 s each on 16 vCPUs (AMD EPYC, Intel Xeon).", "HSE06 single point, 4 runs (158 atoms): 362 to 880 s each on 16 vCPUs (AMD EPYC, Intel Xeon)."]}